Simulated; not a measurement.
{"formula": "ZrRh4Pt7", "space_group": "P-1", "property": "orbital make-up of the electronic states", "method": {"name": "r²SCAN, with Löwdin's projections of the states", "program": "our DFT code", "known_error": "In our tests on 61 crystals, our DFT code and VASP agreed within 0.05 eV on a centre and 1 point on a share nine times in ten, but another choice of orbitals often changes a share by 10 to 60% of itself, and typically moves a centre by 0.1 eV, or by 0.3 for an early metal's d and 0.7 for a metal's p."}, "notes": ["Our DFT code projects the states on free atoms' orbitals, made orthogonal by Löwdin's method, and our own script averages over energy, so counts and shares are approximate.", "A shell's centre is the mean energy of the middle 80% of its filled states, over all its element's atoms, and its marks are the means around their 10% and 90% points. Its count includes its share of the bonds, so a formally empty shell has one too.", "Energies are from the Fermi level, and states are counted down to −12 eV, or −17 for Zr 4d. A shell may have gaps between its marks, so its centre is a mean and needn't be a level. Weight in a distant band can pull a mark far out, and the centre too.", "Densities of states are of both spins, and are converged to about 5%, except beside narrow peaks and in dips. Those at the Fermi level are averaged over about 0.1 eV, so beside a steep edge they take in its tail.", "The rest of the states lies in shells that aren't named, such as most elements' outer s, or in no orbital, as between the atoms. Most metals' empty p shells aren't projected on, so their neighbours' counts and shares take in part of that weight.", "These states are calculated without spin–orbit coupling, which would split Pt 5d."], "values": {"filled_shells": {"Zr 4d": {"electrons_per_atom": 2.9, "centre_eV": -3.65, "lower_mark_eV": -6.4, "upper_mark_eV": -0.9}, "Rh 4d": {"electrons_per_atom": 8.2, "centre_eV": -2.68, "lower_mark_eV": -5.4, "upper_mark_eV": -0.6}, "Pt 5d": {"electrons_per_atom": 8.9, "centre_eV": -3.59, "lower_mark_eV": -5.9, "upper_mark_eV": -0.9}}, "states_at_the_fermi_level_per_eV_per_atom": 1.23, "mean_states_per_eV_per_atom_in_ranges_from_the_fermi_level": {"−1.5 to 0 eV": 1.18, "−0.3 to 0 eV": 1.19, "0 to 0.3 eV": 1.27, "0 to 1.5 eV": 0.67}, "shares_at_the_fermi_level_percent": {"Rh 4d": 47, "Pt 5d": 47, "Zr 4d": 2, "the rest": 5}, "states_at_the_fermi_level_per_eV_per_atom_of_its_element": {"Zr 4d": 0.23, "Rh 4d": 1.73, "Pt 5d": 0.98}}, "structure": {"cell": {"a": 4.832, "b": 5.537, "c": 7.329, "alpha": 112, "beta": 90.31, "gamma": 90.02}, "sites": [["Zr", "1a", 0, 0, 0], ["Rh", "2i", 0.1637, 0.0826, 0.6616], ["Rh", "2i", 0.3266, 0.6693, 0.3306], ["Pt", "1c", 0, 0.5, 0], ["Pt", "2i", 0.1694, 0.5801, 0.6627], ["Pt", "2i", 0.3401, 0.1607, 0.3296], ["Pt", "2i", 0.4987, 0.2534, 0.9992]], "relaxed_in": "r²SCAN", "starting_structure": "a calculated one from the Alexandria database"}, "ground_state": {"method": "r²SCAN", "program": "our DFT code", "energy_above_hull_meV_per_atom": 66, "magnetic_order": "none"}, "notes_on_the_results": {"notes": ["Within 1.5 eV of the Fermi level the density of states, per eV and atom and averaged over about 0.1 eV, is highest (1.31) at +0.20 eV. Within 1.5 eV of the Fermi level it is lowest (0.35) at the upper end of that range."]}, "run_times": {"this_property": ["Our DFT code, r²SCAN single point with density of states (12 atoms, 336 k-points, 1,820-point k-mesh for the density of states): 3.6 min on 16 vCPUs (Intel Xeon)."]}}